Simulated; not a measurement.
{"formula": "Y2CoRhO6", "space_group": "P2_1/c", "property": "dielectric response", "method": {"name": "r²SCAN+U (U = 2.3 eV on Co) perturbation theory, at 0 K", "program": "dft", "known_error": "In our tests against measurements, in r²SCAN without a U, electronic permittivities over 5, in transition metals' compounds, were typically 16% too high (12 crystals), and static ones under 20 in those compounds were 13% off (10, mostly measured at room temperature)."}, "notes": ["In our tests on crystals that have gaps under 1.5 eV and no Pb or Bi, the electronic permittivity was up to 40% off.", "The indices and the reflectance, at normal incidence, hold well below the gap and above the vibrations, and the polarisability is by Clausius and Mossotti's relation. A single permittivity is a mean over directions, and the single index and the reflectance follow from the mean electronic permittivity. The principal indices are listed lowest first, and the birefringence is their spread.", "Tensors have x along a and y in the plane of a and b, and a Born tensor is that of the atom at its site's listed position, with a row for each direction of the field. An element's sites are numbered in the structure's order.", "The listed frequencies are harmonic, at Γ and transverse, with each degenerate set given once. Stability away from Γ wasn't calculated.", "The remaining notes are on the crystal's structure and ground state.", "In a compound of low-spin Fe, Co or Ni without moments, the gap in r²SCAN+U can be too wide as well as too narrow."], "caution": "Some of these results are doubtful; see the notes after them.", "structure": {"cell": {"a": 5.185, "b": 5.59, "c": 9.139, "beta": 125.08}, "sites": [["Y", "4e", 0.2259, 0.0775, 0.7497], ["Co", "2a", 0, 0, 0], ["Rh", "2d", 0.5, 0, 0.5], ["O", "4e", 0.12, 0.2036, 0.4421], ["O", "4e", 0.2524, 0.6863, 0.4459], ["O", "4e", 0.3574, 0.0393, 0.2422]], "relaxed_in": "r²SCAN+U (U = 2.3 eV on Co)", "starting_structure": "a calculated one from the Alexandria database"}, "values": {"static_permittivity": 16.2, "electronic_permittivity": 7.32, "ionic_permittivity": 8.86, "refractive_index": 2.71, "principal_refractive_indices": [2.657, 2.678, 2.782], "birefringence": 0.125, "reflectance_below_the_gap": 0.212, "electronic_polarisability_Å3_per_formula_unit": 17.6, "static_permittivity_tensor": [[16.4, 0, 0.3], [0, 15.3, 0], [0.3, 0, 16.8]], "electronic_permittivity_tensor": [[7.16, 0, 0.04], [0, 7.74, 0], [0.04, 0, 7.07]], "born_charges_e": [{"site": "Y", "mean": 3.98, "tensor": [[4.08, 0.27, 0.14], [0.19, 4.07, 0], [-0.01, 0.16, 3.79]]}, {"site": "Co", "mean": 2.8, "tensor": [[2.51, 0.43, -0.66], [-0.68, 3.05, 0.25], [0.74, 0.54, 2.83]]}, {"site": "Rh", "mean": 1.88, "tensor": [[1.56, 0.5, 0.69], [-0.65, 2.15, -0.19], [-0.89, -0.54, 1.92]]}, {"site": "O1", "mean": -2.13, "tensor": [[-2.31, 0.75, 0.14], [0.81, -2.53, 0.03], [0.09, -0.04, -1.56]]}, {"site": "O2", "mean": -2.11, "tensor": [[-2.15, -0.86, -0.32], [-0.72, -2.65, -0.22], [-0.17, -0.03, -1.54]]}, {"site": "O3", "mean": -2.07, "tensor": [[-1.66, 0.46, 0.02], [0.47, -1.49, 0.03], [0.16, 0.06, -3.07]]}], "infrared_active_frequencies_cm-1": [101, 151, 164, 173, 180, 191, 193, 194, 218, 260, 273, 284, 286, 301, 311, 318, 325, 356, 358, 433, 459, 503, 510, 512, 533, 536, 543, 551, 559, 574, 576, 581, 597], "permittivity_that_each_adds": [0.01, 0.18, 0.11, 0.04, 0.36, 1.69, 1.6, 0.08, 0.63, 0.0, 0.0, 0.31, 0.36, 0.18, 0.01, 0.07, 0.14, 0.16, 0.06, 0.5, 0.02, 0.14, 0.05, 0.31, 0.41, 0.1, 0.14, 0.09, 0.02, 0.29, 0.11, 0.52, 0.19], "other_optical_frequencies_cm-1": [137, 141, 175, 175, 189, 228, 282, 286, 298, 331, 359, 408, 440, 449, 493, 502, 506, 544, 581, 585, 595, 616, 642, 647], "highest_polar_longitudinal_frequency_cm-1": 666}, "ground_state": {"method": "r²SCAN+U", "program": "dft", "energy_above_hull_meV_per_atom": 24, "magnetic_order": "none"}, "notes_on_the_results": {"notes": ["The k-mesh may be coarse for the vibrations. It wasn't refined further, since a small error in their forces would change the static permittivity by under 4%.", "The least direct gap is only 1.25 eV in r²SCAN+U, whose gaps are usually too narrow, so the electronic permittivity and the figures that grow with it may be too large. In our tests r²SCAN's ε∞ was 7% above measurement in GaAs, but 29% in Cu₂O, whose band edge has d states.", "Of the 8.86 that the ions add to the mean permittivity, 1.69 comes from the vibration at 191 cm⁻¹ (kinetic energy 56% Y, 27% Rh and 11% O) and 1.60 from that at 193 cm⁻¹ (52% Y, 28% Rh and 10% O). The lowest vibration that adds 0.1 or more is at 151 cm⁻¹ (66% Y and 16% Rh), and adds 0.18. The polar vibrations' mean frequency, weighted by what each adds and taken over inverse squares, is 240 cm⁻¹.", "The lowest optical vibration's kinetic energy is 61% Y, 20% O and 13% Rh, and the highest one's 99% O.", "The structure's symmetry forbids piezoelectricity."]}, "run_times": {"this_property": ["r²SCAN+U DFPT Γ-point phonons, permittivity and Born charges with their ground state (20 atoms, 96 k-points, further k-points of its own for the field's response): 2.5 min on 16 vCPUs (Intel Xeon)."]}}